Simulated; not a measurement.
{"formula": "PbUF6", "space_group": "Cmme", "property": "orbital make-up of the electronic states", "method": {"name": "r²SCAN+U (U = 1 eV on uranium), with Löwdin's projections of the states", "program": "dft", "known_error": "We haven't tested it with a U on an f shell, and without a U another choice of orbitals often changes a share by 10 to 60% of itself, and typically moves a centre by 0.1 eV, or by 0.3 for an early metal's d and 0.7 for a metal's p."}, "notes": ["The DFT code projects the states on free atoms' orbitals, made orthogonal by Löwdin's method, and our own script averages over energy, so counts and shares are approximate.", "A shell's centre is the mean energy of the middle 80% of its filled states, over all its element's atoms, and its marks are the means around their 10% and 90% points. Its count includes its share of the bonds, so a formally empty shell has one too.", "What a shell has below the lowest energy that is counted, as in the 2s bands of N, O and F, is left out, so its count can be short.", "Energies are from the valence-band top, and states are counted down to −12 eV, or −17 for Pb 6s. A shell may have gaps between its marks, so its centre is a mean and needn't be a level. Weight in a distant band can pull a mark far out, and the centre too.", "The U lowers the filled states of the shell that it acts on and raises the empty ones, so these figures depend on its size.", "In reality the 5f states of U are much changed by spin–orbit coupling and by correlation, which are left out, so their figures are only a rough guide.", "The shares of the highest filled and the lowest empty state are means over any states that are degenerate with them. Those within 0.3 eV can differ, since a flatter band nearby can outweigh that state.", "The rest of the states lies in shells that aren't named, such as most elements' outer s, or in no orbital, as between the atoms. Most metals' empty p shells aren't projected on, so their neighbours' counts and shares take in part of that weight.", "The d shell of U is wide enough to take in part of the neighbours' states, so its weight in the filled states can be too high.", "These states are calculated without spin–orbit coupling, which would split Pb 6p.", "The remaining notes are on the crystal's structure and ground state.", "The ground state's moments on uranium are the spins alone, without the orbital moments that spin–orbit coupling brings. The real moments on uranium, and their order, may be quite different, or they may vanish.", "Without spin–orbit coupling, the gap in r²SCAN+U of a compound of Pb, Bi or Po can be far wider than the real one, as it is in PbTe and Bi₂Te₃.", "With spin–orbit coupling a gap in r²SCAN+U is usually too narrow, so it needn't be nearer the real one than the gap without.", "r²SCAN+U can choose the wrong magnetic order, or give one to a crystal that really has none."], "caution": "The crystal's structure or ground state is in some doubt; see the notes after the results.", "structure": {"cell": {"a": 8.009, "b": 11.589, "c": 5.544}, "sites": [["Pb", "4g", 0, 0.25, 0.4807], ["U", "4a", 0.25, 0, 0], ["F", "8m", 0, 0.0778, 0.1682], ["F", "16o", 0.1843, 0.1327, 0.7303]], "relaxed_in": "r²SCAN+U (U = 1 eV on uranium)", "starting_structure": "a guess, made by putting other elements into another crystal's structure, and relaxing or resizing it with learned potentials"}, "values": {"filled_shells": {"Pb 6s": {"electrons_per_atom": 1.9, "centre_eV": -6.41, "lower_mark_eV": -8.5, "upper_mark_eV": -2.8}, "Pb 6p": {"electrons_per_atom": 0.6, "centre_eV": -5.63, "lower_mark_eV": -6.5, "upper_mark_eV": -4.1}, "U 6d": {"electrons_per_atom": 1.2, "centre_eV": -5.72, "lower_mark_eV": -6.5, "upper_mark_eV": -4.4}, "U 5f": {"electrons_per_atom": 2.6, "centre_eV": -1.14, "lower_mark_eV": -5.1, "upper_mark_eV": 0.0}, "F 2p": {"electrons_per_atom": 5.5, "centre_eV": -4.78, "lower_mark_eV": -6.2, "upper_mark_eV": -3.8}}, "shares_within_0.3_eV_of_the_valence_band_top_percent": {"U 5f": 91, "F 2p": 7, "U 6d": 1, "the rest": 1}, "shares_within_0.3_eV_of_the_conduction_band_bottom_percent": {"U 5f": 90, "F 2p": 6, "Pb 6p": 1, "U 6d": 1, "the rest": 2}, "shares_of_the_highest_filled_state_percent": {"U 5f": 90, "F 2p": 8, "U 6d": 1, "the rest": 1}, "shares_of_the_lowest_empty_state_percent": {"U 5f": 90, "F 2p": 5, "Pb 6p": 2, "the rest": 2}}, "ground_state": {"method": "r²SCAN+U", "program": "dft", "energy_above_hull_meV_per_atom": 0, "magnetic_order": "antiferromagnetic", "kind_of_order_is_decided_in_this_method": false}, "notes_on_the_results": {"notes": ["The remaining notes are on the crystal's structure and ground state.", "The magnetic order is undecided, since the lowest states are too close to rank with confidence.", "The gap depends on the order: in r²SCAN+U and on the same k-points, another state, with a net moment of 2.0 μB per formula unit, has a gap that is 0.10 eV narrower.", "The electrons with a U may settle in several states, and this is the lowest that a search found in this cell."]}, "run_times": {"this_property": ["r²SCAN+U single point with density of states (16 atoms, 80 k-points, 810-point k-mesh for the density of states, spin-polarised): 3.8 min on 16 vCPUs (Intel Xeon)."]}}